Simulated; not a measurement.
{"formula": "CaNi4Bi12", "space_group": "Im-3", "property": "orbital make-up of the electronic states", "method": {"name": "r²SCAN+rVV10, with Löwdin's projections of the states", "program": "our DFT code", "known_error": "In our tests on 61 crystals, our DFT code and VASP agreed within 0.05 eV on a centre and 1 point on a share nine times in ten, but another choice of orbitals often changes a share by 10 to 60% of itself, and typically moves a centre by 0.1 eV, or by 0.3 for an early metal's d and 0.7 for a metal's p."}, "notes": ["Our DFT code projects the states on free atoms' orbitals, made orthogonal by Löwdin's method, and our own script averages over energy, so counts and shares are approximate.", "A shell's centre is the mean energy of the middle 80% of its filled states, over all its element's atoms, and its marks are the means around their 10% and 90% points. Its count includes its share of the bonds, so a formally empty shell has one too.", "Energies are from the Fermi level, and states are counted down to −12 eV, or −17 for Bi 6s and Bi 6p. A shell may have gaps between its marks, so its centre is a mean and needn't be a level. Weight in a distant band can pull a mark far out, and the centre too.", "Densities of states are of both spins, and are converged to about 5%, except beside narrow peaks and in dips. Those at the Fermi level are averaged over about 0.1 eV, so beside a steep edge they take in its tail.", "The rest of the states lies in shells that aren't named, such as most elements' outer s, or in no orbital, as between the atoms. Most metals' empty p shells aren't projected on, so their neighbours' counts and shares take in part of that weight.", "The empty d shell of Ca is projected on for the shares, and not for the counts.", "The d shell of Ca is wide enough to take in part of the neighbours' states, so its weight at the Fermi level can be too high.", "These states are calculated without spin–orbit coupling, which would split Bi 6p."], "values": {"filled_shells": {"Ni 3d": {"electrons_per_atom": 8.9, "centre_eV": -2.1, "lower_mark_eV": -3.2, "upper_mark_eV": -1.1}, "Bi 6s": {"electrons_per_atom": 1.9, "centre_eV": -11.1, "lower_mark_eV": -12.7, "upper_mark_eV": -6.5}, "Bi 6p": {"electrons_per_atom": 3.3, "centre_eV": -3.05, "lower_mark_eV": -6.5, "upper_mark_eV": -0.9}}, "states_at_the_fermi_level_per_eV_per_atom": 0.51, "mean_states_per_eV_per_atom_in_ranges_from_the_fermi_level": {"−1.5 to 0 eV": 0.58, "−0.3 to 0 eV": 0.49, "0 to 0.3 eV": 0.55, "0 to 1.5 eV": 0.5}, "shares_at_the_fermi_level_percent": {"Bi 6p": 57, "Ni 3d": 27, "Bi 6s": 8, "Ca 3d": 3, "the rest": 5}, "states_at_the_fermi_level_per_eV_per_atom_of_its_element": {"Ca 3d": 0.28, "Ni 3d": 0.59, "Bi 6s": 0.058, "Bi 6p": 0.42}}, "structure": {"cell": {"a": 9.607}, "sites": [["Ca", "2a", 0, 0, 0], ["Ni", "8c", 0.25, 0.25, 0.25], ["Bi", "24g", 0, 0.1634, 0.3306]], "relaxed_in": "r²SCAN+rVV10", "starting_structure": "a calculated one from the Alexandria database"}, "ground_state": {"method": "r²SCAN+rVV10", "program": "our DFT code", "energy_above_hull_meV_per_atom": 17, "magnetic_order": "none"}, "notes_on_the_results": {"notes": ["Within 1.5 eV of the Fermi level the density of states, per eV and atom and averaged over about 0.1 eV, is highest (1.25) at the lower end of that range. Within 1.5 eV of the Fermi level it is lowest (0.25) at −0.75 eV."]}, "run_times": {"this_property": ["Our DFT code, r²SCAN+rVV10 single point with density of states, 2 runs (17 atoms, 6×6×6 k-mesh, 10×10×10 k-mesh for the density of states): 32 to 64 s each on 16 vCPUs.", "Of these, the runs added for the analysis of the shells (methods run: r²SCAN+rVV10) used 17 vCPU-minutes.", "Of these, the runs added for the analysis of the Fermi level (methods run: r²SCAN+rVV10) used 8.5 vCPU-minutes.", "A calculation may also rest on runs that weren't added for it."]}}